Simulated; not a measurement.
{"formula": "Y6PdP2Se3", "space_group": "C2/m", "property": "plasma frequency and Fermi velocity", "method": {"name": "r²SCAN", "program": "The DFT code and BoltzTraP2 26.3.1", "known_error": "In our tests on 28 metals, its plasma frequencies missed the measured ones by 13% in the median and were mostly too high, most of all in the magnets Fe and FeSn, at 1.7 and 2.6 times the measured."}, "notes": ["BoltzTraP2 interpolated the bands from 1453 irreducible k-points. The sums over the Fermi surface are at 300 K, without spin–orbit coupling. The plasma frequency is Drude's, unscreened. All electrons are taken to have one mean free path λ, which isn't calculated. Correlations that make electrons heavier are left out."], "values": {"plasma_frequency_eV": 2.58, "rms_fermi_velocity_1e5_m_per_s": 3.59, "resistivity_times_mean_free_path_1e-16_ohm_m2": 28.7, "lowest_plasma_frequency_eV": 2.13, "highest_plasma_frequency_eV": 2.96, "resistivity_times_mean_free_path_along_best_axis_1e-16_ohm_m2": 24.4, "resistivity_times_mean_free_path_along_worst_axis_1e-16_ohm_m2": 36.6}, "structure": {"cell": {"a": 17.822, "b": 4.018, "c": 8.191, "beta": 103.8}, "sites": [["Y", "4i", 0.1666, 0, 0.0968], ["Y", "4i", 0.1717, 0, 0.5717], ["Y", "4i", 0.4955, 0, 0.7573], ["Pd", "2a", 0, 0, 0], ["P", "4i", 0.3328, 0, 0.6655], ["Se", "2c", 0, 0, 0.5], ["Se", "4i", 0.3325, 0, 0.1684]], "relaxed_in": "r²SCAN", "starting_structure": "a calculated one from the Alexandria database"}, "ground_state": {"method": "r²SCAN", "program": "dft", "energy_above_hull_meV_per_atom": 46, "magnetic_order": "none"}, "notes_on_the_results": {"notes": ["The plasma frequency is 2.96 eV along b, 2.58 along c and 2.13 normal to the bc plane, with a root mean square of 2.58. On their own k-mesh, these sums have 0.47 states per eV and atom at the Fermi level.", "The resistivity times λ is 24.4 × 10⁻¹⁶ Ω m² along b, 27.5 at 4° from c and 36.6 at 4° from the normal to the bc plane, with a harmonic mean of 28.7."]}, "run_times": {"this_property": ["r²SCAN single point with band energies, 7 runs (12 atoms, 160 k-points): from 14 s (bands at 85 k-points) to 51 s (bands at 1,453 k-points) on 16 vCPUs (AMD EPYC), summing to 3.0 min.", "BoltzTraP2, band interpolation and Boltzmann transport, 4 runs (12 atoms, 4 bands): from 3 s (85 irreducible k-points) to 9 s (1,453 irreducible k-points) on 4 vCPUs (AMD EPYC), summing to 19 s.", "Together these used 49 vCPU-minutes."]}}